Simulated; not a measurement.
{"material": "amorphous Ge₀.₉Zr₀.₁O₂ on monolayer WSe₂", "family": "amorphous insulators on monolayer channels", "design": {"channel": "WSe2", "host": "Ge", "guest": "Zr", "share": 0.1, "nitrogen": 0}, "what": "one periodic stack of amorphous Ge₀.₉Zr₀.₁O₂ and monolayer WSe₂, with two interfaces", "formula": "W12Zr4Ge40H8O92Se24", "method": "A stack is periodic, with one perfect trigonal prismatic sheet of 12 formula units between the two faces of a film of the insulator. The film was melted and quenched alone by the learned potential PET-MAD, with every mass set to 25 u, and four hydrogens on each face, which extra anions balance (two H₂O in an oxide). Restraints kept it within 21 Å, the anions apart, and each hydrogen on an anion near its face. That potential, with D3's dispersion, laid the sheet on the film and set the stack's height. Then r²SCAN+rVV10 relaxed its atoms for up to about eight steps at Γ, and r²SCAN at one other k-point lined up the sheet and the film's middle by the potentials at their atoms. The insulator's edges are medians over 6 cells of the glass alone, which PET-MAD quenched and r²SCAN relaxed. They are from PBE0 with 1/ε∞ of exact exchange, in one snapshot of PET-MAD's zero-point and 300 K vibrations. The sheet is cut from the 2H crystal, as r²SCAN+rVV10 relaxes that. Its edges are the free sheet's in HSE06, each moved as spin–orbit coupling moves r²SCAN's. The code is our DFT code, but for the crystal, the spin–orbit shifts and the glass's ε∞, which are VASP's.", "check_against_measurements": {"summary": "This method failed its check, against 20 barriers for holes by photoemission on MoS₂ and WS₂ of one or more layers. A change of insulator was 1.31 eV off (root mean square), where 0.5 was allowed and predicting no change gives 1.28. The values were 1.0 eV off, and the worst, one each of TiO₂ and ZnO, 2.5 eV. Three changes of channel on silica were 0.95 eV off, against 0.57. Six conduction edges by internal photoemission were from 0.4 eV too low to 1.4 eV too high. These figures are from before hydrogen was tethered to the anions in the melt. The channel's gap, which the barrier for electrons subtracts, is unchecked, as are the density, the permittivity and the bonds.", "properties": {}}, "caveats": ["The barriers rest on the dipoles of the film's faces, which the potential and the assumed amount of hydrogen set, and the standard errors leave that out. The potential feels no long-range field, and nothing keeps a film unpolarised. So a stack's barriers are for the film's middle, between faces whose own can differ by 2 eV. An insulator that is grown on a sheet may meet it quite differently, and its screening of the sheet's gap isn't included.", "A stack has a gap if r²SCAN gives it over 0.3 eV at its one k-point. The others are averaged in, and the mean is unsound if they are the majority.", "By our own rule, a cell is partly crystallised if its cations' strongest Bragg peak is over half a perfect crystal's. Glassy ones have 0.15 to 0.4 of it, and some lie between.", "The hybrid's gaps of these glasses can miss those of real films by about 2 eV either way. Silica's is 9.9 eV against a measured 8.9 (Afanas'ev and Stesmans, 2000).", "The quick quench leaves defects in some films, such as molecules of water, or silicon with under four anions."], "this_stack": {"electron_barrier_ev": 0.167, "hole_barrier_ev": 4.595, "r2scan_gap_at_one_k_point_ev": 1.642}, "mean_of_all_stacks": {"electron_barrier_ev": 0.016, "hole_barrier_ev": 4.746, "percent_with_a_gap": 100.0}, "partly_crystallised": false, "strongest_bragg_peak_of_the_cations": 0.254, "closest_pair_across_without_hydrogen": {"atoms": "Se–O", "angstrom": 3.1}, "hydrogens_on_no_anion": 0, "quench_ps": 15.0, "structure_from_learned_potential": {"lattice_angstrom": [[11.424, 0.0, 0.0], [-5.712, 9.894, 0.0], [0.0, 0.0, 26.724]], "sites_fractional": [["W", 0.1698, 0.6648, 0.0513], ["Se", 0.8355, 0.3305, 0.9894], ["Se", 0.8351, 0.3308, 0.1134], ["W", 0.3351, 0.9974, 0.0507], ["Se", 0.0031, 0.664, 0.9887], ["Se", 0.0024, 0.6639, 0.1129], ["W", 0.1698, 0.1642, 0.0514], ["Se", 0.8366, 0.8314, 0.9891], ["Se", 0.8379, 0.8315, 0.1123], ["W", 0.3365, 0.4977, 0.0515], ["Se", 0.0032, 0.1642, 0.9895], ["Se", 0.0029, 0.1643, 0.1138], ["W", 0.5026, 0.8312, 0.051], ["Se", 0.1702, 0.4981, 0.9896], ["Se", 0.1696, 0.4982, 0.1137], ["W", 0.5015, 0.3306, 0.0509], ["Se", 0.1696, 0.9984, 0.9883], ["Se", 0.1694, 0.9973, 0.1135], ["W", 0.6687, 0.6642, 0.051], ["Se", 0.3355, 0.3311, 0.9888], ["Se", 0.3359, 0.3308, 0.1138], ["W", 0.8364, 0.9986, 0.0512], ["Se", 0.5025, 0.6644, 0.9888], ["Se", 0.5029, 0.665, 0.1133], ["W", 0.6685, 0.1637, 0.051], ["Se", 0.3361, 0.8308, 0.9887], ["Se", 0.3362, 0.8318, 0.1134], ["W", 0.8357, 0.4976, 0.051], ["Se", 0.5024, 0.1641, 0.9885], ["Se", 0.5011, 0.1637, 0.1126], ["W", 0.0046, 0.8316, 0.0508], ["Se", 0.669, 0.4978, 0.9888], ["Se", 0.6687, 0.4977, 0.113], ["W", 0.003, 0.331, 0.0517], ["Se", 0.6697, 0.9977, 0.9888], ["Se", 0.6694, 0.9979, 0.1131], ["O", 0.6249, 0.3097, 0.3182], ["O", 0.0225, 0.3425, 0.8904], ["O", 0.4775, 0.0981, 0.401], ["O", 0.6269, 0.9831, 0.547], ["O", 0.3213, 0.3403, 0.6155], ["O", 0.642, 0.3612, 0.7565], ["Ge", 0.8774, 0.9819, 0.6441], ["Ge", 0.4055, 0.1041, 0.6428], ["O", 0.1228, 0.6489, 0.3561], ["O", 0.1277, 0.8507, 0.738], ["Ge", 0.1419, 0.3256, 0.3441], ["O", 0.9725, 0.1752, 0.7977], ["O", 0.975, 0.612, 0.7885], ["O", 0.2444, 0.0715, 0.6236], ["Ge", 0.2011, 0.7927, 0.3934], ["O", 0.9938, 0.3679, 0.5423], ["O", 0.6356, 0.3656, 0.4282], ["O", 0.3683, 0.6313, 0.6698], ["O", 0.6739, 0.919, 0.8007], ["O", 0.9053, 0.0674, 0.4244], ["O", 0.7536, 0.4958, 0.2344], ["O", 0.2666, 0.7089, 0.5776], ["O", 0.7543, 0.1358, 0.7383], ["O", 0.2393, 0.3739, 0.3985], ["O", 0.5833, 0.9331, 0.2352], ["O", 0.4673, 0.4152, 0.7034], ["Ge", 0.686, 0.3053, 0.6309], ["O", 0.8879, 0.0326, 0.5252], ["Ge", 0.9017, 0.5729, 0.6562], ["Ge", 0.003, 0.0797, 0.4767], ["O", 0.927, 0.3666, 0.79], ["O", 0.6083, 0.1536, 0.666], ["Ge", 0.4961, 0.2142, 0.4476], ["O", 0.1538, 0.8692, 0.5478], ["O", 0.4705, 0.3592, 0.2436], ["O", 0.7519, 0.1589, 0.8608], ["O", 0.4629, 0.0174, 0.3007], ["O", 0.5983, 0.2016, 0.2242], ["Ge", 0.9073, 0.3856, 0.4933], ["Ge", 0.2863, 0.3275, 0.4543], ["O", 0.0276, 0.3853, 0.3401], ["O", 0.3782, 0.9064, 0.499], ["O", 0.6064, 0.5267, 0.3585], ["O", 0.8083, 0.0988, 0.6366], ["O", 0.2594, 0.3707, 0.2951], ["Ge", 0.4956, 0.2002, 0.761], ["Zr", 0.9711, 0.3022, 0.6135], ["O", 0.3617, 0.8115, 0.4009], ["Ge", 0.1014, 0.6852, 0.7435], ["O", 0.2421, 0.6716, 0.7602], ["Ge", 0.8581, 0.0974, 0.3087], ["O", 0.0789, 0.9831, 0.4658], ["Ge", 0.3177, 0.2618, 0.2757], ["O", 0.7698, 0.8597, 0.6001], ["O", 0.7782, 0.219, 0.4771], ["O", 0.5009, 0.7012, 0.7487], ["Ge", 0.4398, 0.832, 0.4582], ["O", 0.5222, 0.0822, 0.7937], ["O", 0.5, 0.9248, 0.8729], ["O", 0.8362, 0.9694, 0.2666], ["O", 0.0612, 0.6188, 0.6822], ["O", 0.6146, 0.9382, 0.449], ["O", 0.7253, 0.0165, 0.3521], ["O", 0.8642, 0.6727, 0.7044], ["O", 0.6456, 0.5313, 0.562], ["O", 0.7861, 0.1842, 0.2787], ["O", 0.694, 0.6677, 0.7845], ["O", 0.8562, 0.5059, 0.3642], ["Ge", 0.3291, 0.5969, 0.7358], ["Ge", 0.6852, 0.6989, 0.3449], ["O", 0.7053, 0.468, 0.657], ["O", 0.1878, 0.1968, 0.7059], ["Ge", 0.8148, 0.5964, 0.545], ["Ge", 0.7279, 0.9058, 0.5436], ["O", 0.8872, 0.745, 0.5091], ["Ge", 0.9308, 0.2487, 0.7455], ["O", 0.6458, 0.7532, 0.5097], ["Ge", 0.0586, 0.8364, 0.4934], ["Ge", 0.3045, 0.8705, 0.5589], ["Zr", 0.8307, 0.6949, 0.2389], ["O", 0.5858, 0.7431, 0.3074], ["O", 0.8662, 0.396, 0.6464], ["O", 0.3796, 0.2489, 0.7873], ["O", 0.1351, 0.2437, 0.4886], ["O", 0.1031, 0.7555, 0.4474], ["Zr", 0.5172, 0.4666, 0.6222], ["O", 0.4393, 0.5936, 0.5788], ["Ge", 0.5834, 0.7693, 0.6907], ["Ge", 0.6182, 0.0254, 0.8269], ["O", 0.2729, 0.4358, 0.7607], ["Ge", 0.4805, 0.616, 0.5133], ["O", 0.0108, 0.4519, 0.4401], ["O", 0.3935, 0.115, 0.7083], ["O", 0.2113, 0.1393, 0.2326], ["Ge", 0.7393, 0.9491, 0.4085], ["O", 0.0239, 0.1557, 0.3278], ["O", 0.3841, 0.6691, 0.4805], ["Ge", 0.6657, 0.8454, 0.2545], ["O", 0.7997, 0.8435, 0.8702], ["O", 0.7566, 0.9103, 0.6984], ["Ge", 0.6111, 0.0855, 0.264], ["O", 0.2219, 0.9273, 0.3565], ["O", 0.222, 0.7687, 0.2534], ["O", 0.3449, 0.1917, 0.3299], ["Ge", 0.3838, 0.0665, 0.3459], ["O", 0.9267, 0.9057, 0.7752], ["O", 0.0318, 0.1412, 0.6162], ["Ge", 0.2981, 0.5967, 0.6091], ["O", 0.5159, 0.2717, 0.6155], ["Ge", 0.6578, 0.1429, 0.5249], ["Ge", 0.6155, 0.3469, 0.2543], ["O", 0.5248, 0.1705, 0.507], ["O", 0.9942, 0.9388, 0.6692], ["O", 0.8269, 0.7291, 0.3101], ["O", 0.9241, 0.643, 0.5971], ["Ge", 0.6795, 0.0493, 0.6829], ["O", 0.413, 0.9841, 0.6035], ["O", 0.425, 0.4566, 0.4871], ["O", 0.5359, 0.8904, 0.6724], ["Ge", 0.1944, 0.1867, 0.6402], ["Ge", 0.9976, 0.4922, 0.3786], ["O", 0.0176, 0.8015, 0.2191], ["O", 0.8332, 0.4836, 0.5064], ["O", 0.6176, 0.6444, 0.6677], ["O", 0.6935, 0.7438, 0.2132], ["O", 0.0166, 0.3054, 0.6918], ["Ge", 0.9187, 0.2587, 0.8399], ["Ge", 0.6817, 0.4268, 0.368], ["O", 0.72, 0.7875, 0.4012], ["O", 0.1578, 0.4457, 0.6166], ["Ge", 0.7686, 0.8369, 0.8054], ["O", 0.7367, 0.2524, 0.576], ["Ge", 0.3215, 0.3172, 0.7408], ["Ge", 0.9771, 0.8489, 0.7239], ["O", 0.3438, 0.214, 0.4445], ["Zr", 0.6638, 0.5363, 0.7316], ["H", 0.1309, 0.0664, 0.2476], ["H", 0.3075, 0.8446, 0.2638], ["H", 0.1843, 0.7177, 0.2839], ["H", 0.1008, 0.8017, 0.2294], ["H", 0.5065, 0.8449, 0.8781], ["H", 0.8603, 0.8095, 0.8764], ["H", 0.9496, 0.516, 0.7926], ["H", 0.967, 0.3366, 0.9188]]}, "structure_after_r2scan": {"lattice_angstrom": [[11.424, 0.0, 0.0], [-5.712, 9.894, 0.0], [0.0, 0.0, 26.724]], "sites_fractional": [["W", 0.1773, 0.5879, 0.0539], ["Se", 0.8439, 0.2553, 0.9915], ["Se", 0.8429, 0.2541, 0.1158], ["W", 0.3443, 0.9212, 0.0526], ["Se", 0.0116, 0.5876, 0.9909], ["Se", 0.0106, 0.5881, 0.1165], ["W", 0.1768, 0.0875, 0.0532], ["Se", 0.8443, 0.7543, 0.9913], ["Se", 0.8444, 0.7532, 0.1148], ["W", 0.3448, 0.4211, 0.0537], ["Se", 0.0104, 0.0881, 0.9906], ["Se", 0.0109, 0.0875, 0.1162], ["W", 0.5107, 0.7541, 0.0532], ["Se", 0.1789, 0.4221, 0.9919], ["Se", 0.1778, 0.4208, 0.1164], ["W", 0.5099, 0.2531, 0.0527], ["Se", 0.1772, 0.9212, 0.9904], ["Se", 0.1791, 0.9218, 0.1156], ["W", 0.6754, 0.5863, 0.0531], ["Se", 0.3433, 0.2544, 0.9906], ["Se", 0.3442, 0.2534, 0.1158], ["W", 0.8442, 0.9223, 0.0533], ["Se", 0.5101, 0.5873, 0.9906], ["Se", 0.5103, 0.5877, 0.1161], ["W", 0.6761, 0.0875, 0.0528], ["Se", 0.3434, 0.7533, 0.9907], ["Se", 0.3448, 0.7556, 0.1159], ["W", 0.8444, 0.4224, 0.0535], ["Se", 0.5102, 0.0875, 0.9898], ["Se", 0.5096, 0.0866, 0.1152], ["W", 0.0126, 0.7543, 0.0533], ["Se", 0.6772, 0.4209, 0.9906], ["Se", 0.6754, 0.4193, 0.1152], ["W", 0.011, 0.2541, 0.0538], ["Se", 0.6771, 0.9209, 0.9905], ["Se", 0.6771, 0.9226, 0.1151], ["O", 0.6204, 0.3389, 0.3163], ["O", 0.0346, 0.3326, 0.889], ["O", 0.4739, 0.1199, 0.3997], ["O", 0.624, 0.9993, 0.5471], ["O", 0.3231, 0.3655, 0.62], ["O", 0.6465, 0.3682, 0.7578], ["Ge", 0.881, 0.0006, 0.6446], ["Ge", 0.4095, 0.1241, 0.6434], ["O", 0.119, 0.6704, 0.3562], ["O", 0.1183, 0.8524, 0.742], ["Ge", 0.1367, 0.3481, 0.3453], ["O", 0.9773, 0.1862, 0.7921], ["O", 0.9268, 0.5886, 0.771], ["O", 0.2488, 0.0944, 0.6247], ["Ge", 0.2002, 0.8157, 0.3924], ["O", 0.9813, 0.3801, 0.5402], ["O", 0.6266, 0.39, 0.4262], ["O", 0.3561, 0.6442, 0.6715], ["O", 0.683, 0.942, 0.794], ["O", 0.9028, 0.0923, 0.4259], ["O", 0.7468, 0.5246, 0.2321], ["O", 0.2634, 0.7302, 0.5793], ["O", 0.7584, 0.163, 0.7353], ["O", 0.2329, 0.3968, 0.4004], ["O", 0.5815, 0.9649, 0.2327], ["O", 0.4798, 0.4314, 0.7061], ["Ge", 0.6864, 0.3243, 0.6284], ["O", 0.8872, 0.0565, 0.527], ["Ge", 0.9021, 0.5946, 0.6515], ["Ge", 0.0001, 0.1022, 0.4774], ["O", 0.934, 0.3794, 0.7922], ["O", 0.6086, 0.1716, 0.6633], ["Ge", 0.4918, 0.2359, 0.4459], ["O", 0.1519, 0.8901, 0.5471], ["O", 0.4633, 0.3871, 0.2441], ["O", 0.7584, 0.1658, 0.8593], ["O", 0.461, 0.0443, 0.2992], ["O", 0.5921, 0.2309, 0.2224], ["Ge", 0.8952, 0.4005, 0.4917], ["Ge", 0.2828, 0.3488, 0.4551], ["O", 0.022, 0.4078, 0.3407], ["O", 0.3787, 0.9252, 0.4994], ["O", 0.6039, 0.5575, 0.3578], ["O", 0.811, 0.1166, 0.6357], ["O", 0.2554, 0.3955, 0.2971], ["Ge", 0.4976, 0.21, 0.7622], ["Zr", 0.9739, 0.3204, 0.6112], ["O", 0.3586, 0.8297, 0.4008], ["Ge", 0.0832, 0.6837, 0.74], ["O", 0.2125, 0.6586, 0.7621], ["Ge", 0.8538, 0.1281, 0.3084], ["O", 0.0757, 0.0052, 0.4664], ["Ge", 0.3115, 0.2858, 0.2759], ["O", 0.7759, 0.8788, 0.5999], ["O", 0.7676, 0.2342, 0.4746], ["O", 0.4915, 0.728, 0.7508], ["Ge", 0.4373, 0.8491, 0.4578], ["O", 0.5222, 0.0898, 0.7939], ["O", 0.5035, 0.9291, 0.8714], ["O", 0.8323, 0.0004, 0.2669], ["O", 0.0637, 0.6436, 0.6757], ["O", 0.6115, 0.9565, 0.4489], ["O", 0.7246, 0.0529, 0.3537], ["O", 0.8643, 0.6994, 0.6982], ["O", 0.6412, 0.5539, 0.5623], ["O", 0.7815, 0.2149, 0.2786], ["O", 0.688, 0.6807, 0.7818], ["O", 0.8508, 0.5319, 0.3647], ["Ge", 0.3232, 0.6111, 0.7372], ["Ge", 0.6836, 0.7279, 0.3404], ["O", 0.7094, 0.4873, 0.6569], ["O", 0.1941, 0.2193, 0.7082], ["Ge", 0.8074, 0.6151, 0.5422], ["Ge", 0.7281, 0.9253, 0.5444], ["O", 0.8836, 0.7637, 0.5062], ["Ge", 0.9359, 0.2692, 0.7437], ["O", 0.6455, 0.7729, 0.5103], ["Ge", 0.0563, 0.8577, 0.4925], ["Ge", 0.3021, 0.8905, 0.5586], ["Zr", 0.8309, 0.7245, 0.2319], ["O", 0.5833, 0.7756, 0.3054], ["O", 0.8676, 0.4164, 0.641], ["O", 0.3838, 0.2611, 0.7885], ["O", 0.1331, 0.265, 0.4902], ["O", 0.1036, 0.7791, 0.447], ["Zr", 0.5187, 0.4892, 0.6247], ["O", 0.4401, 0.6184, 0.5804], ["Ge", 0.5876, 0.7906, 0.695], ["Ge", 0.6207, 0.0349, 0.8268], ["O", 0.2841, 0.4548, 0.763], ["Ge", 0.4802, 0.6358, 0.5147], ["O", 0.0013, 0.4719, 0.4398], ["O", 0.3957, 0.1264, 0.7091], ["O", 0.2055, 0.1639, 0.233], ["Ge", 0.7382, 0.9757, 0.4072], ["O", 0.0177, 0.1796, 0.3292], ["O", 0.3831, 0.6876, 0.4812], ["Ge", 0.6639, 0.8768, 0.2517], ["O", 0.7754, 0.854, 0.8706], ["O", 0.7616, 0.9297, 0.6991], ["Ge", 0.6082, 0.1161, 0.2616], ["O", 0.2208, 0.9502, 0.356], ["O", 0.2209, 0.7839, 0.2518], ["O", 0.3397, 0.2155, 0.3302], ["Ge", 0.3812, 0.0912, 0.3443], ["O", 0.9258, 0.9124, 0.7784], ["O", 0.0363, 0.1611, 0.6174], ["Ge", 0.2969, 0.6178, 0.6099], ["O", 0.5159, 0.2933, 0.6165], ["Ge", 0.6481, 0.1555, 0.5228], ["Ge", 0.6098, 0.3764, 0.2522], ["O", 0.5179, 0.1882, 0.5052], ["O", 0.0021, 0.9665, 0.6722], ["O", 0.8199, 0.7531, 0.3039], ["O", 0.9212, 0.6631, 0.5926], ["Ge", 0.6816, 0.0702, 0.6816], ["O", 0.4134, 0.0051, 0.6023], ["O", 0.4213, 0.4752, 0.4891], ["O", 0.5403, 0.9088, 0.6724], ["Ge", 0.198, 0.2078, 0.6427], ["Ge", 0.9904, 0.5152, 0.3783], ["O", 0.0229, 0.8347, 0.2219], ["O", 0.8175, 0.4953, 0.5052], ["O", 0.612, 0.6622, 0.6703], ["O", 0.6926, 0.777, 0.2106], ["O", 0.022, 0.3352, 0.6902], ["Ge", 0.926, 0.2625, 0.8389], ["Ge", 0.6756, 0.4544, 0.3662], ["O", 0.725, 0.8183, 0.3969], ["O", 0.1583, 0.4632, 0.6095], ["Ge", 0.764, 0.8485, 0.8052], ["O", 0.7264, 0.2652, 0.5734], ["Ge", 0.3314, 0.3365, 0.7429], ["Ge", 0.9774, 0.8661, 0.7247], ["O", 0.3385, 0.2344, 0.4445], ["Zr", 0.6799, 0.548, 0.7335], ["H", 0.1254, 0.0881, 0.2471], ["H", 0.3102, 0.8566, 0.2605], ["H", 0.1871, 0.7314, 0.2823], ["H", 0.103, 0.8281, 0.2312], ["H", 0.5394, 0.8814, 0.8898], ["H", 0.8243, 0.8127, 0.8844], ["H", 0.9171, 0.5015, 0.7843], ["H", 0.9833, 0.3117, 0.9199]]}, "definitions": "The barrier for holes is the channel's valence edge less the insulator's, and that for electrons is the insulator's conduction edge less the channel's. By our own rule, the glass's valence edge passes over one filled level for every 20 anions, which in oxides usually puts it 0.2 to 0.7 eV under the highest, and with nitrogen can put it further. Its conduction edge passes over up to as many empty levels that are spread over fewer than ten atoms.", "run_times": ["r²SCAN and HSE06 on the channel in our DFT code, 2 runs (3 to 12 atoms): 24 to 45 s each on 16 vCPUs (AMD EPYC, Intel Xeon).", "melt, quench and vibrations of the glass with PET-MAD, 6 runs (114 atoms): 2,086 to 2,244 s each on 4 vCPUs (AMD EPYC).", "r²SCAN relaxation of the glass in our DFT code, 6 runs (114 atoms): 181 to 609 s each on 16 vCPUs (AMD EPYC, Intel Xeon).", "levels of the glass in our DFT code, once with HSE06 and twice with dielectric-dependent PBE0, 6 runs (114 atoms): 412 to 1,887 s each on 16 vCPUs (AMD EPYC, Intel Xeon).", "melt and quench of the film with PET-MAD, 16 runs (144 atoms): 1,118 to 3,330 s each on 4 vCPUs (AMD EPYC, Intel Xeon).", "relaxation of the sheet on the film with PET-MAD and D3, 16 runs (180 atoms): 287 to 1,591 s each on 4 vCPUs (AMD EPYC, Intel Xeon).", "r²SCAN+rVV10 relaxation of the stack in our DFT code, 16 runs (180 atoms): 99 to 253 s each on 16 vCPUs (AMD EPYC, Intel Xeon)."]}